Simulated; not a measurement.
{"formula": "MnFe2O4", "space_group": "Fd-3m", "property": "surface energy and band edges", "of": {"face": "(1 0 0)", "terminations": ["Mn, with 2 O at 0.97 Å beneath it as cut", "2 O, with 2 Fe at 0.10 Å beneath it as cut"]}, "method": {"name": "r²SCAN+U (U = 1.7 eV on Mn and 2.5 eV on Fe) on a slab", "program": "dft"}, "notes": ["The cut breaks 11.0 Fe–O (2.04 Å) and 5.5 Mn–O (2.01 Å) bonds per nm², for the two new faces together.", "The slab's two sides differ, so its energy and stress are their means, and any pair of numbers is in the order of the terminations.", "With a U, the d or f electrons at a face may have several states, and no other was sought.", "The slab is bare and stoichiometric. A learned potential (PET-OMat) chose its cut.", "The remaining notes are on the crystal's structure and ground state.", "In our tests on oxides, the gap in r²SCAN with a U missed measured ones by 0.5 eV on average, and was about as often too wide as too narrow.", "r²SCAN+U can choose the wrong magnetic order, or give one to a crystal that really has none."], "caution": "Some of these results are doubtful; see the notes after them.", "values": {"mean_surface_energy_J_per_m2": null, "ionisation_energy_eV": null, "electron_affinity_eV": null}, "structure": {"origin_choice": 2, "cell": {"a": 8.533}, "sites": [["Mn", "8a", 0.125, 0.125, 0.125], ["Fe", "16d", 0.5, 0.5, 0.5], ["O", "32e", 0.2613, 0.2613, 0.2613]], "relaxed_in": "r²SCAN+U (U = 1.7 eV on Mn and 2.5 eV on Fe)", "starting_structure": "a calculated one from the Materials Project", "slab": {"atoms": 70, "thickness_A": 21.3, "surface_cell": {"a": 6.03, "b": 6.03, "gamma": 90.0}}}, "ground_state": {"method": "r²SCAN+U", "program": "dft", "energy_above_hull_meV_per_atom": 0, "magnetic_order": "ferrimagnetic"}, "notes_on_the_results": {"notes": ["Those differ slightly, which adds to the error of any difference between the runs, and can by itself fail a check.", "As cut, the slab has an electric field inside, from a polar cut or from charge that passes between its sides, and it wasn't relaxed. Another termination of this face needn't have one. Such a field tilts a slab's levels, and makes its energy depend on its thickness. So its figures are unreliable, and none is given as a value."], "on_the_method": {"known_error": "None applies, since it gives no value."}}, "run_times": {"this_property": ["The learned potential PET-OMat, first guess at the structure, which DFT may not use (14 atoms): 7 s on 4 vCPUs (Intel Xeon).", "The learned potential PET-OMat, screening and relaxations of candidate slabs, 4 runs: from 92 s (at most 96 atoms, 1 face) to 4.8 min (at most 96 atoms, 7 faces) on 16 vCPUs (AMD EPYC), summing to 11 min.", "r²SCAN+U single point, 21 runs (spin-polarised): from 27 s (28 atoms, 105 k-points) to 17 min (140 atoms, 45 k-points, cell with vacuum) on 16 vCPUs (AMD EPYC), summing to 61 min.", "r²SCAN+U single point, 8 runs (spin-polarised): from 14 s (14 atoms, 80 k-points) to 6.4 min (56 atoms, 20 k-points, cell with vacuum) on 4 vCPUs, summing to 12 min.", "r²SCAN+U relaxation in a fixed cell (84 atoms, 6 k-points, spin-polarised, cell with vacuum, 5 steps): 8 s on one H100 GPU.", "r²SCAN+U relaxation in a fixed cell, 5 runs (spin-polarised, cell with vacuum): from 80 s (84 atoms, 4 k-points, 5 steps) to 4.9 min (140 atoms, 6 k-points, 5 steps) on 16 vCPUs (AMD EPYC), summing to 16 min.", "r²SCAN+U relaxation in a fixed cell (56 atoms, 6 k-points, spin-polarised, cell with vacuum, 6 steps): 2.9 min on 4 vCPUs (Intel Xeon 6975P-C).", "r²SCAN+U single point with band energies, 4 runs (spin-polarised, cell with vacuum): from 5.6 min (84 atoms, 20 k-points, bands at 20 k-points) to 9.1 min (140 atoms, 8 k-points, bands at 14 k-points) on 16 vCPUs (AMD EPYC), summing to 31 min.", "r²SCAN+U single point with band energies (14 atoms, 4×4×4 k-mesh, bands at 1 k-point, spin-polarised): 9 s on 4 vCPUs (AMD EPYC).", "HSE06 single point (14 atoms, 4×4×4 k-mesh, spin-polarised): 25 s on 16 vCPUs (AMD EPYC).", "HSE06 single point, 3 runs (spin-polarised, cell with vacuum): from 2.7 min (84 atoms, 2 k-points) to 5.5 min (84 atoms, 4 k-points) on 16 vCPUs (AMD EPYC), summing to 11 min.", "HSE06 single point (84 atoms, 6 k-points, spin-polarised, cell with vacuum): 7.9 min on 32 vCPUs (AMD EPYC).", "r²SCAN+U relaxation in a fixed cell (140 atoms, 12 k-points, spin-polarised, cell with vacuum, 4 steps): 33 min on 32 vCPUs (AMD EPYC).", "r²SCAN+U single point (84 atoms, 12 k-points, spin-polarised, cell with vacuum): 12 min on 16 vCPUs (AMD EPYC).", "r²SCAN+U single point (84 atoms, 63 k-points, spin-polarised, cell with vacuum): 35 min on 32 vCPUs (AMD EPYC).", "Together these used 80 vCPU-hours and 8 s of an H100.", "These runs were for 7 cuts of its faces together."]}}